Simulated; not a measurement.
{"formula": "LaZn3As3", "space_group": "P6_3/m", "property": "electric field gradients and quadrupole couplings", "method": {"name": "r²SCAN+rVV10", "program": "dft", "known_error": "In our tests on 74 crystals, 83 quadrupole couplings of various elements lay typically 10% from the measured ones, and within 25% four times in five, though small ones can be far off."}, "notes": ["The gradients are for atoms at rest. Vzz is the tensor's principal value of largest size. A coupling is the size of eQVzz/h, for the isotope's tabulated quadrupole moment Q (Stone, IAEA, INDC(NDS)-0833, 2021)."], "caution": "Some of these results are doubtful; see the notes after them.", "values": {"sites": {"La": {"Vzz_1e21_V_per_m2": -10.6, "asymmetry": 0.0, "isotope": "139La", "quadrupole_coupling_size_MHz": 52.9, "highest_NQR_line_MHz": 11.3}, "Zn": {"Vzz_1e21_V_per_m2": 7.61, "asymmetry": 0.13, "isotope": "67Zn", "quadrupole_coupling_size_MHz": 22.4, "highest_NQR_line_MHz": 6.71}, "As": {"Vzz_1e21_V_per_m2": 5.5, "asymmetry": 0.85, "Vzz_axis": "at right angles to c (towards a neighbouring Zn)", "isotope": "75As", "quadrupole_coupling_size_MHz": 41.3, "highest_NQR_line_MHz": 23.0}}}, "structure": {"cell": {"a": 9.809, "c": 4.106}, "sites": [["La", "2c", "1/3", "2/3", 0.25], ["Zn", "6h", 0.3784, 0.047, 0.25], ["As", "6h", 0.4181, 0.3122, 0.25]], "relaxed_in": "r²SCAN+rVV10", "starting_structure": "a calculated one from the Alexandria database"}, "ground_state": {"method": "r²SCAN+rVV10", "program": "dft", "energy_above_hull_meV_per_atom": 64, "magnetic_order": "none"}, "notes_on_the_results": {"notes": ["By Löwdin's projections, As's p orbital along the axis of Vzz holds 1.47 electrons, and the two across it 1.48 each on average. These counts move charge from anions to cations, so they compare only between sites with like neighbours, and to about 0.03 electron. In our tests an imbalance of under 0.2 electron followed the gradient poorly.", "Where the asymmetry is near 1, Vzz's sign and axis say little.", "The remaining notes are on the crystal's structure and ground state.", "The crystal lies 64 meV per atom above another structure of this formula, a measured one (COD 4326722) in space group Pnma.", "At its size, the gap in r²SCAN+rVV10 is typically 20 to 40% too narrow, by our tests, and can be under half the real one."]}, "run_times": {"this_property": ["r²SCAN+rVV10 single point with electric field gradients (14 atoms, 144 k-points): 33 s on 4 vCPUs (Intel Xeon).", "r²SCAN+rVV10 single point (14 atoms, 144 k-points): 47 s on 4 vCPUs (Intel Xeon).", "Together these used 5.3 vCPU-minutes."]}}